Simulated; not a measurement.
{"formula": "Zn3TeSe2", "space_group": "Cc", "property": "refractive index and optical absorption", "method": {"name": "r²SCAN+rVV10 by independent particles, moved to HSE06's gap, without excitons, local fields, phonons or spin–orbit coupling", "program": "dft", "known_error": "In our tests on 54 crystals with direct gaps over 1.2 eV, it missed the refractive index measured below the gap by 3% on average, while Abbe numbers were about a quarter too high, and absorption near the edge was often only half the measured."}, "notes": ["The onsets share the error of HSE06's gap. In our tests on 150 semiconductors to which it gave 1 to 4 eV, HSE06 missed the measured gap by 0.3 eV on average, and was up to about 1 eV too narrow in ionic ones.", "The remaining notes are on the crystal's structure and ground state.", "The gap in r²SCAN+rVV10 is typically 20 to 30% too narrow, by our tests.", "With spin–orbit coupling a gap in r²SCAN+rVV10 is usually too narrow, so it needn't be nearer the real one than the gap without."], "caution": "Some of these results are doubtful; see the notes after them.", "values": {"refractive_index_at_long_wavelengths": 2.57, "electronic_permittivity": 6.62, "refractive_index_at_589_nm": 2.79, "refractive_index_at_589_nm_by_polarisation": {"at 34° from a": 2.78, "along b": 2.78, "at 14° from c": 2.79}, "birefringence_at_long_wavelengths": 0.003, "birefringence_at_589_nm": 0.012, "abbe_number": null, "onset_of_direct_absorption_at_1_per_μm_eV": 2.35, "onset_above_band_gap_eV": 0.08, "onset_of_direct_absorption_at_10_per_μm_eV": 3.53, "direct_absorption_at_589_nm_per_μm": 0, "efficiency_of_an_ideal_solar_cell_0.5_μm_thick_by_direct_absorption_percent": 14.9}, "structure": {"cell": {"a": 7.088, "b": 12.277, "c": 7.085, "beta": 109.43}, "sites": [["Zn", "4a", 0, 0.0824, 0], ["Zn", "4a", 0.0215, 0.2409, 0.5014], ["Zn", "4a", 0.0265, 0.4068, 0.0201], ["Te", "4a", 0.391, 0.0855, 0.1314], ["Se", "4a", 0.39, 0.254, 0.6324], ["Se", "4a", 0.3912, 0.4172, 0.1319]], "relaxed_in": "r²SCAN+rVV10", "starting_structure": "a calculated one from the Alexandria database"}, "ground_state": {"method": "r²SCAN+rVV10", "program": "dft", "energy_above_hull_meV_per_atom": 14, "magnetic_order": "none"}, "notes_on_the_results": {"notes": ["Every transition is moved up by 0.54 eV, which makes the least direct gap 2.28 eV, as in HSE06. That is also its band gap.", "The transition across r²SCAN+rVV10's least direct gap, at Γ, is allowed: its Kane energy 2|p|²/m is 4.2 eV, as a mean over polarisations. Another strong transition lies only 0.06 eV higher, and isn't counted.", "The polarisations' onsets lie close together: their spread, from where one reaches 1 per μm to where all do, is 0.07 eV.", "Up to 9 eV, the mean ε₂, smoothed, has a peak of 17 at 6.0 eV.", "The mean index rises by 0.1948 from 656 to 486 nm, for an Abbe number of 9.2, which doesn't count, since the crystal absorbs at or near those wavelengths.", "Sunlight (AM1.5G) offers 9.3 mA/cm² above the band gap of 2.28 eV, of which a film 500 nm thick on a mirror, with no reflection at its front, absorbs 8.2. With only the radiative loss of a perfect absorber with that gap, a film's efficiency would be 14.9%.", "Spin–orbit coupling, which is left out, narrows the least direct gap by 0.19 eV, and may move the onsets by as much. The absorption at 589 nm could then be much stronger."]}, "run_times": {"this_property": ["HSE06 single point (12 atoms, 36 k-points): 2.1 min on 16 vCPUs (Intel Xeon).", "r²SCAN+rVV10 single point with independent-particle optics, 2 runs (12 atoms, 4×4×4 k-mesh): 41 s (1 k-point for the optics, 22 empty bands) and 12 min (54 empty bands) on 4 vCPUs (AMD EPYC).", "Together these used 84 vCPU-minutes."]}}